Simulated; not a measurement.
{"formula": "FeCu", "space_group": "Cmme", "property": "electric field gradients and quadrupole couplings", "method": {"name": "r²SCAN", "program": "dft", "known_error": "In our tests on 74 crystals, none a known magnet or with a U, 83 quadrupole couplings lay typically 10% from the measured ones, but small ones can be far off, and in four salts with nearly degenerate d orbitals Fe's Mössbauer splittings were mostly 1.6 to 3 times too large."}, "notes": ["The gradients are for atoms at rest. Vzz is the tensor's principal value of largest size. A coupling is the size of eQVzz/h, for the isotope's tabulated quadrupole moment Q (Stone, IAEA, INDC(NDS)-0833, 2021).", "The gradients are those of the magnetic state, whose order, uneven filling of the orbitals or slight distortion can give a site a gradient or an asymmetry that the structure's symmetry forbids. Where it makes a site's atoms differ, the largest is given. An NQR line leaves out the hyperfine field of that order, which would split it.", "The remaining notes are on the crystal's structure and ground state.", "r²SCAN puts the magnetic metals Cr, Fe and Co too low in energy beside many of their compounds, so one that has been made can seem unstable, most of all where that element is among its competing phases.", "r²SCAN can give a metal moments that are too large, or that the real one lacks, and can choose the wrong order."], "caution": "Some of these results are doubtful; see the notes after them.", "values": {"sites": {"Fe": {"Vzz_1e21_V_per_m2": 2.79, "asymmetry": 0.19}, "Cu": {"Vzz_1e21_V_per_m2": 0.64, "asymmetry": 0.68, "Vzz_axis": "along a", "isotope": "63Cu", "quadrupole_coupling_size_MHz": 3.41, "highest_NQR_line_MHz": 1.83}}}, "structure": {"cell": {"a": 3.242, "b": 3.749, "c": 7.723}, "sites": [["Fe", "4g", 0, 0.25, 0.1257], ["Cu", "4g", 0, 0.25, 0.6225]], "relaxed_in": "r²SCAN", "starting_structure": "a calculated one from the Alexandria database"}, "ground_state": {"method": "r²SCAN", "program": "dft", "energy_above_hull_meV_per_atom": 65, "magnetic_order": "antiferromagnetic"}, "notes_on_the_results": {"notes": ["By Löwdin's projections, Cu's d orbitals hold 9.77 electrons, and dxy + dx²−y² − (dxz + dyz)/2 − dz² is −0.01, with z along the axis of Vzz. These counts move charge from anions to cations, so they compare only between sites with like neighbours, and to about 0.03 electron. A positive imbalance makes Vzz more positive, but uneven p orbitals, which aren't counted, often outweigh it.", "At Fe, a coarser mesh of k-points may change the gradient by up to a quarter, or by 0.04 × 10²¹ V/m² where it is small."]}, "run_times": {"this_property": ["r²SCAN single point with electric field gradients, 2 runs (8 atoms, spin-polarised): 46 s (2,028 k-points) and 94 s (4,624 k-points) on 16 vCPUs (Intel Xeon).", "r²SCAN single point (8 atoms, 2,304 k-points, spin-polarised): 32 s on 16 vCPUs (AMD EPYC).", "Together these used 46 vCPU-minutes."]}}